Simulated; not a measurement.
{"formula": "Sc4C2BiP", "space_group": "P-6m2", "property": "optical response and colour of a metal", "method": {"name": "r²SCAN", "program": "dft", "known_error": "In our tests on 21 metals, its reflectance near 633 nm missed the measured one by 4 percentage points in the median, but by 19 to 28 in copper, TiN and AuAl₂, and in an earlier test by 38 in VN."}, "notes": ["The spectrum is that of independent particles, without local fields or spin–orbit coupling. The free electrons' damping isn't calculated, but taken as 0.1 eV. The transitions between bands are smeared by 0.1 eV, and their lifetimes, which would smooth peaks and dips, are left out.", "A reflectance is a flat surface's at normal incidence, and the colour is that of its mirror reflection in daylight. They and ε are means over polarisations. The film is free-standing and has that mean ε, and the sunlight is AM1.5G. The sphere is far smaller than the wavelength, and a value for a range is a mean over photon energy. The dip is the lowest clear local minimum from 390 to 750 nm, and its place is only rough.", "The lowest plasmon is taken as the first energy at which ε₁ rises through zero with an ε₂ under 2, or under 5 if that zero is sharp. The strongest peak of energy loss can lie far higher. Over 8 eV ε₁ often grazes zero, so the plasmon can be many eV wide, and another zero could have counted. Its energy hasn't been tested against measurement."], "structure": {"cell": {"a": 3.444, "c": 13.557}, "sites": [["Sc", "2g", 0, 0, 0.3689], ["Sc", "2h", "1/3", "2/3", 0.1898], ["C", "2i", "2/3", "1/3", 0.2697], ["Bi", "1a", 0, 0, 0], ["P", "1d", "1/3", "2/3", 0.5]], "relaxed_in": "r²SCAN", "starting_structure": "a calculated one from the Open Quantum Materials Database"}, "values": {"unscreened_plasma_energy_of_free_electrons_eV": 4.42, "least_unscreened_plasma_energy_over_polarisations_eV": 0.09, "polarisation_of_plasmon_and_onset": "across c", "lowest_plasmon_eV": 13.57, "interband_onset_eV": null, "reflectance_percent": {"450 nm": 46, "550 nm": 46, "633 nm": 42, "650 nm": 41}, "permittivity_at_633_nm": {"ε1": 8.0, "ε2": 12}, "dip_in_reflectance": {"wavelength_nm": 720, "reflectance_percent": 39}, "interband_ε2": {"0.5 eV": 24, "0.75 eV": 17, "1 eV": 12, "1.25 eV": 7.5, "1.5 eV": 7.1, "2 eV": 12, "3 eV": 9.7, "5 eV": 8.6}, "colour_CIELAB": {"L*": 73, "a*": -6, "b*": -1, "C*": 6}, "sunlight_absorbed_by_an_opaque_piece_percent": 49, "daylight_through_a_10_nm_film_percent": 30, "width_of_hyperbolic_range_eV": 1.07, "absorption_of_a_small_sphere_in_water_um2_per_um3": {"400 to 700 nm": 17, "700 to 1350 nm": 8.0}, "mean_interband_ε2_from_800_to_2500_nm": 13}, "ground_state": {"method": "r²SCAN", "program": "dft", "energy_above_hull_meV_per_atom": 50, "magnetic_order": "none"}, "notes_on_the_results": {"notes": ["The free electrons' plasma energy is 4.42 eV (5.4 across c and 0.1 along c). The plasmon is given for light polarised across c, where the crystal conducts best. That polarisation's ε₁ first rises through zero at 1.64 eV, but with an ε₂ of 7.9 that is too damped to count as a plasmon. The lowest zero that is sharp, or has little loss, is the plasmon at 13.57 eV.", "Up to 8 eV, the mean ε₂ of the transitions between bands has local peaks of 23 at 0.6 eV, 16 at 2.4 eV and 13 at 3.6 eV. For light polarised across c, the ε₂ of the transitions between bands is already over 1 at 0.3 eV, the lowest energy that is looked at, so no onset is given. A clear window, in which it stays under 1 just above the plasmon, is looked for only where the plasmon lies under 5 eV.", "At 633 nm, depending on the polarisation, it reflects 40% across c and 45% along c, a contrast of 5 points.", "Between 0.5 and 5 eV, a small sphere of it in water absorbs with its most prominent peak at 1.55 eV, where its cross-section for each volume is 15 μm² per μm³ and ε is −2.7 + 7.4i for the polarisation that absorbs most. By 5 eV that cross-section has risen further, to 55. The sphere's plasmon needs ε₁ near −3.5 and a small ε₂.", "From 0.3 eV, the lowest energy that is looked at, to 1.37 eV the crystal is hyperbolic: ε₁ is negative for one polarisation and positive for another, and in both larger in size than ε₂. The loss matters least at 0.32 eV, where ε is −229 + 86i across c and 17 + 0.17i along c. Its upper end is set by the negative ε₁, and just beyond it ε is −8.3 + 8.5i across c."]}, "run_times": {"this_property": ["r²SCAN single point with independent-particle optics (8 atoms, 676 k-points, 99 bands, k·p interpolation between the k-points): 66 s on 4 vCPUs (AMD EPYC)."]}}